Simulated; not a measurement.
{"formula": "AuAsSe", "space_group": "Pca2_1", "property": "lattice thermal conductivity", "of": {"temperature_K": 300}, "method": {"name": "the phonons' Boltzmann equation with three-phonon, four-phonon and isotope scattering, and wave-like tunnelling between branches, on forces from r²SCAN+rVV10", "program": "The DFT code, phono3py 4.13 and FourPhonon 1.3, with our own scripts for the force constants", "known_error": "In our test of r²SCAN+rVV10 near 300 K on 14 crystals of layers or chains, and none of molecules, it was typically a factor of 1.4 from the measured value, and mostly too high."}, "notes": ["The crystal is taken as perfectly ordered, and any mixing of its elements on one kind of site, as in a solid solution, would usually lower the conductivity, and greatly if their masses differ widely.", "The conductivity is a mean over directions, for the perfect lattice as it is at 0 K, whether or not that survives to this temperature.", "The force constants were fitted to the forces in 118 randomly displaced supercells, with Born charges found by perturbation theory with r²SCAN.", "Across weak bonds the value is the least sure: in three layered crystals, other random supercells moved it by 11 to 24%, and the ratio of the best direction to the worst by up to 37%.", "The strongest bonds set the cubic forces' share, which says little of a loosely held atom.", "The carriers' medians are weighted by the heat that each mode carries, and that of the free path needn't be the product of the other two. These medians follow whichever modes still carry the heat, so more scattering can raise them.", "The carriers' speed along a direction is only its part that way, and the figures that name no direction are of the mean.", "Branches are counted from the lowest at each wavevector.", "The phonons' mesh has 693 wavevectors, and a listed mode's share of the heat is that of all its equivalent wavevectors together. The modes nearest Γ also stand for the longer waves that the mesh misses, so their shares, and those of the lowest frequencies, depend on the mesh.", "Tunnelling between branches is in the conductivity, and is left out of the shares of the heat and of the medians.", "The grains' walls are taken to scatter every phonon. The values by axis within one grain include tunnelling.", "Wavevectors q are in the reciprocal axes of the conventional cell.", "The values leave out spin–orbit coupling.", "The remaining notes are on the crystal's structure and ground state.", "The crystal lies 16 meV per atom above another structure of this formula, one from our own calculations in space group Pbca."], "caution": "Some of these results are doubtful; see the notes after them.", "values": {"conductivity_W_per_m_K": 8.1, "conductivity_by_axis_W_per_m_K": {"a": 1.4, "b": 12, "c": 10}, "isotopically_pure_conductivity_W_per_m_K": 8.2, "conductivity_in_100_nm_grains_W_per_m_K": 4.5, "conductivity_by_axis_within_one_100_nm_grain_W_per_m_K": {"a": 0.67, "b": 6.9, "c": 5.8}, "frequency_below_which_heat_is_carried_in_100_nm_grains_cm-1": {"50%": 47, "90%": 90}, "percent_of_heat_by_the_lowest_three_branches_in_100_nm_grains": 35, "lattice_thermal_diffusivity_mm2_per_s": 4.8, "isochoric_heat_capacity_MJ_per_m3_K": 1.69, "heat_carriers": {"median_free_path_nm": 68, "median_speed_km_per_s": 1.8, "median_lifetime_ps": 36, "percent_of_heat_capacity_that_carries_half_the_heat": 2.2}, "heat_carriers_along_the_best_direction": {"median_speed_km_per_s": 1.7, "median_lifetime_ps": 33, "percent_of_heat_capacity_that_carries_half_the_heat": 1.4}, "heat_carriers_along_the_worst_direction": {"median_speed_km_per_s": 0.91, "median_lifetime_ps": 80, "percent_of_heat_capacity_that_carries_half_the_heat": 0.2}, "frequency_below_which_heat_is_carried_cm-1": {"50%": 35, "90%": 78}, "percent_of_heat_by_frequency_cm-1": {"0 to 20": 13, "20 to 30": 22, "30 to 40": 21, "40 to 50": 9, "50 to 60": 11, "60 to 70": 10, "70 to 80": 4, "80 to 90": 3, "90 to 100": 2, "over 100": 4}, "percent_of_heat_by_branch": {"1": 15, "2": 17, "3": 15, "4": 11, "5": 15, "6": 9, "7 to 36": 19}, "modes_that_carry_the_most_heat": [{"branch": 4, "at": "q = (1/7, 1/9, 1/11)", "equivalent_wavevectors": 8, "frequency_cm-1": 33, "speed_km_per_s": 3.7, "lifetime_ps": 66, "percent_of_heat": 2.8}, {"branch": 3, "at": "q = (1/7, 1/9, 0)", "equivalent_wavevectors": 4, "frequency_cm-1": 28, "speed_km_per_s": 4.1, "lifetime_ps": 70, "percent_of_heat": 2.2}, {"branch": 4, "at": "q = (0, 1/9, 1/11)", "equivalent_wavevectors": 4, "frequency_cm-1": 32, "speed_km_per_s": 3.9, "lifetime_ps": 77, "percent_of_heat": 2.0}, {"branch": 3, "at": "q = (0, 0, 1/11)", "equivalent_wavevectors": 2, "frequency_cm-1": 21, "speed_km_per_s": 3.9, "lifetime_ps": 140, "percent_of_heat": 1.8}, {"branch": 2, "at": "q = (1/7, 0, 1/11)", "equivalent_wavevectors": 4, "frequency_cm-1": 12, "speed_km_per_s": 2.1, "lifetime_ps": 210, "percent_of_heat": 1.6}, {"branch": 3, "at": "q = (0, 1/9, 0)", "equivalent_wavevectors": 2, "frequency_cm-1": 27, "speed_km_per_s": 4.3, "lifetime_ps": 71, "percent_of_heat": 1.5}, {"branch": 3, "at": "q = (1/7, 0, 1/11)", "equivalent_wavevectors": 4, "frequency_cm-1": 23, "speed_km_per_s": 3.0, "lifetime_ps": 92, "percent_of_heat": 1.4}, {"branch": 5, "at": "q = (2/7, 1/9, 1/11)", "equivalent_wavevectors": 8, "frequency_cm-1": 35, "speed_km_per_s": 3.1, "lifetime_ps": 52, "percent_of_heat": 1.4}], "heat_capacity_weighted_anharmonic_linewidth_percent_of_frequency": 0.71, "cubic_forces_at_classical_thermal_displacements_percent_of_harmonic": 17, "four_phonon_percent_of_heat_carrying_phonons_scattering": 10, "tunnelling_percent_of_conductivity": 1}, "structure": {"cell": {"a": 8.079, "b": 5.978, "c": 5.791}, "sites": [["Au", "4a", 0.0025, 0.2413, 0], ["As", "4a", 0.1003, 0.1348, 0.3932], ["Se", "4a", 0.0964, 0.6386, 0.1003]], "relaxed_in": "r²SCAN+rVV10", "starting_structure": "a calculated one from the Open Quantum Materials Database"}, "ground_state": {"method": "r²SCAN+rVV10", "program": "dft", "energy_above_hull_meV_per_atom": 16, "magnetic_order": "none"}, "notes_on_the_results": {"notes": ["The conductivity would be 13% higher without four-phonon scattering, and 5% lower in the relaxation-time approximation.", "Our own correction for the longest sound waves, which phono3py's mesh samples poorly, gives 8% of the conductivity.", "By the fitted force constants, the lowest optical mode at Γ is 21 cm⁻¹, moving the atoms mostly along b, with 58% of its kinetic energy on Au, 21% on Se and 20% on As; and the lowest mode of the waves that double the cell, at q = (1/2, 0, 0), is 15 cm⁻¹, moving the atoms mostly along b, with 57% of its kinetic energy on Au, 22% on Se and 21% on As. Under 40 cm⁻¹ the fit can be off by tens of cm⁻¹, and can hide a weak instability. A mode can be low because its atoms are heavy, so these shares needn't show which atom is held most loosely.", "A separate calculation of its harmonic spectrum, by frozen waves, found no imaginary mode at its own wavevectors.", "The remaining notes are on the crystal's structure and ground state.", "In r²SCAN+rVV10, a gap as narrow as this crystal's is often half the real one, or less."]}, "run_times": {"this_property": ["Drawing of randomly displaced supercells: 1 s on 4 vCPUs (AMD EPYC).", "r²SCAN+rVV10 single point, 122 runs: from 10 s (36 atoms, 6 k-points) to 54 s (60 atoms, 12 k-points) on 16 vCPUs (AMD EPYC), summing to 42 min.", "r²SCAN DFPT permittivity and Born charges with their ground state (12 atoms, 150 k-points, further k-points of its own for the field's response): 87 s on 16 vCPUs (AMD EPYC).", "phono3py and FourPhonon, phonon Boltzmann transport with three-phonon scattering and randomly sampled four-phonon processes, after a fit of force constants to given forces (12 atoms, 693 three-phonon q-points): 3.1 min on 16 vCPUs (AMD EPYC).", "Together these used 13 vCPU-hours."]}}